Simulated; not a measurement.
{"formula": "Cs2NaCo(CN)6", "space_group": "P2_1/c", "property": "surface energy and band edges", "of": {"face": "(0 0 1)", "termination": "N, with half a plane of Cs at 0.30 Å and C at 1.14 Å beneath it as cut"}, "method": {"name": "r²SCAN on a slab, with HSE06 for the band edges that are marked so", "program": "dft", "known_error": "In our tests on ten faces, ionisation energies were on average 0.4 eV off in HSE06 and 0.8 in r²SCAN, and up to 1.1 and 1.7 too low (MgO), and seven faces' affinities 0.3 and 0.4 eV off on average, and up to 0.9 and 1.2; the surface energy is untested."}, "notes": ["The band edges are the crystal's own, and leave out the face's states in the gap.", "The cut isn't flat, but goes round some atoms.", "The cut breaks 13.9 Cs–N (3.28 to 3.76 Å), 3.5 Cs–C (3.54 Å) and 3.5 Na–N (2.46 Å) bonds per nm², besides 10.4 Cs–C (3.70 to 3.76 Å) contacts, for the two new faces together.", "The slab is bare and stoichiometric. A learned potential (PET-OMat) chose its cut and starting positions, from which r²SCAN relaxed it, with its middle held. A reconstruction may have been missed.", "The remaining notes are on the crystal's structure and ground state.", "The gap in r²SCAN is typically 20 to 30% too narrow, by our tests.", "r²SCAN puts the magnetic metals Cr, Fe and Co too low in energy beside many of their compounds, so this crystal's energy above the hull may be too high."], "caution": "Some of these results are doubtful; see the notes after them.", "values": {"surface_energy_J_per_m2": 0.22, "ionisation_energy_eV": 6.8, "electron_affinity_eV": 1.96, "ionisation_energy_hse06_eV": 7.93, "electron_affinity_hse06_eV": 1.05, "gap_at_face_eV": 4.61, "filled_surface_states_above_valence_top_eV": 0.24, "tensile_surface_stress_averaged_over_directions_N_per_m": 0.0, "outer_atoms_move_out_from_slab_middle_A": {"N": 0.01}}, "structure": {"cell": {"a": 7.474, "b": 7.702, "c": 13.078, "beta": 124.71}, "sites": [["Cs", "4e", 0.2366, 0.0492, 0.75], ["Na", "2a", 0, 0, 0], ["Co", "2d", 0.5, 0, 0.5], ["C", "4e", 0.2778, 0.1418, 0.479], ["C", "4e", 0.3338, 0.6976, 0.9757], ["C", "4e", 0.3737, 0.0084, 0.3288], ["N", "4e", 0.1388, 0.2295, 0.465], ["N", "4e", 0.2299, 0.6796, 0.4593], ["N", "4e", 0.2956, 0.0158, 0.2225]], "relaxed_in": "r²SCAN", "starting_structure": "a calculated one from the Materials Project", "slab": {"atoms": 64, "thickness_A": 21.5, "surface_cell": {"a": 7.47, "b": 7.7, "gamma": 90.0}}}, "ground_state": {"method": "r²SCAN", "program": "dft", "energy_above_hull_meV_per_atom": 27, "magnetic_order": "none"}, "notes_on_the_results": {"notes": ["The band edges in HSE06 rest on its gap for the crystal, of 6.88 eV. If this gap lies between the filled and the empty d levels of Co, HSE06 may overstate it, since in pyrite it sets such levels over 1 eV farther apart than GW does (Zhang and Jiang, 2021, Front. Chem. 9, 747972)."]}, "run_times": {"this_property": ["The learned potential PET-OMat, first guess at the structure, which DFT may not use (32 atoms): 11 s on 4 vCPUs (AMD EPYC).", "The learned potential PET-OMat, screening and relaxations of candidate slabs, 3 runs (at most 128 atoms): from 4.1 min (1 face) to 15 min (12 faces) on 16 vCPUs (AMD EPYC), summing to 24 min.", "r²SCAN relaxation in a fixed cell, 6 runs (cell with vacuum): from 23 s (64 atoms, 6 k-points, 5 steps) to 2.9 min (96 atoms, 6 k-points, 7 steps) on 16 vCPUs, summing to 7.3 min.", "r²SCAN single point, 9 runs: from 7 s (32 atoms, 3×3×3 k-mesh) to 73 s (96 atoms, 6 k-points, cell with vacuum) on 16 vCPUs, summing to 4.9 min.", "r²SCAN single point, 3 runs (32 atoms): from 21 s to 36 s (both of those: 24 k-points) on 4 vCPUs (Intel Xeon), summing to 93 s.", "r²SCAN single point with band energies, 3 runs (cell with vacuum): from 73 s (64 atoms, 9 k-points, bands at 16 k-points) to 3.8 min (96 atoms, 6 k-points, bands at 17 k-points) on 16 vCPUs (Intel Xeon), summing to 7.5 min.", "r²SCAN single point with band energies, 2 runs (32 atoms, bands at 1 k-point): 14 s (8 k-points) and 17 s (12 k-points) on 4 vCPUs (Intel Xeon).", "HSE06 single point with band energies (32 atoms, 8 k-points, bands at 1 k-point): 43 s on 16 vCPUs (Intel Xeon).", "HSE06 single point, 3 runs (4 k-points, cell with vacuum): from 42 s (32 atoms) to 1.8 min (64 atoms) on 16 vCPUs (Intel Xeon), summing to 3.9 min.", "Together these used 13 vCPU-hours.", "These runs were for 3 cuts of its faces together."]}}